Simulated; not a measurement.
{"formula": "V0.5In1.5O3", "space_group": "R-3c", "property": "random alloy", "of": {"alloy": "(V1-xInx)2O3", "x": 0.75}, "method": {"name": "r²SCAN+U (U = 1 eV on V) on a special quasirandom cell of 60 atoms, at 0 K and without the entropy of mixing; the gap is HSE06's without spin–orbit coupling, from that cell's highest filled level to its lowest empty one", "program": "The DFT code, and icet 4.0 for the arrangement", "known_error": "In our tests on seven magnetic oxides of Ti or V, HSE06's gap was 0.9 to 2.2 eV wider than the measured one."}, "notes": ["The gap is that of one small arrangement, whose outermost levels may lie on a few atoms, so it can differ in a larger cell.", "r²SCAN+U can choose the wrong magnetic order for an end member, or give one to a crystal that really has none.", "The distances are means over each shared site's 6 nearest atoms.", "The formation energy is relative to tetragonal In, V's fitted energy and O₂'s fitted energy.", "Our list of phases has no other structure of this formula, so none was compared."], "structure": {"cell": {"a": 5.405, "c": 14.358}, "sites": [[{"V": 0.25, "In": 0.75}, "12c", 0, 0, 0.1436], ["O", "18e", 0.2981, 0, 0.25]], "relaxed_in": "r²SCAN+U", "starting_structure": "one between the relaxed V2O3 and In2O3, both begun in the structure of V2O3, which is a measured one from the Crystallography Open Database"}, "values": {"band_gap_eV": 1.87, "mixing_energy_meV_per_atom": 33.2, "interaction_parameter_eV_per_shared_site": 0.443, "formation_energy_eV_per_atom": -2.035, "net_spin_moment_μB_per_atom": 0.0, "mean_sizes_of_spin_moments_in_atomic_spheres_μB": {"V": 1.52}, "density_g_per_cm3": 6.74, "volume_Å3_per_atom": 12.11, "volume_above_vegards_law_percent": 0.4, "mean_nearest_neighbour_distances_Å": {"V–O": 2.07, "In–O": 2.19}}, "ground_state": {"method": "r²SCAN+U", "program": "dft", "energy_above_hull_meV_per_atom": 49}, "notes_on_the_results": {"notes": ["Among measured and predicted phases the hull is of In2O3 (Ia-3) and V2O3 (C2/c), and lies 16 meV per atom below the end members in this structure, from which the mixing energy is taken.", "The cell's spins were started in the antiferromagnetic order that was found for V2O3, with its ions' orbitals filled as in the end members. No other start was tried, so a lower state may exist, and a real alloy's spins may be disordered. The mixing energy is taken from each end member's own lowest state, which for In2O3 has no moments.", "The structure is the supercell's average, in V2O3's symmetry, and the atoms lie up to 0.21 Å from its sites. A learned potential took the relaxation's first steps, and DFT finished it."]}, "run_times": {"this_property": ["r²SCAN+U single point, 13 runs: from 5 s (10 atoms, 320 k-points, light settings) to 16 s (10 atoms, 108 k-points, spin-polarised) on 4 vCPUs, summing to 2.4 min.", "r²SCAN+U single point, 13 runs (spin-polarised): from 6 s (20 atoms, 200 k-points, light settings) to 5.2 min (60 atoms, 60 k-points) on 16 vCPUs, summing to 7.7 min.", "r²SCAN+U search for the lowest filling of the orbitals, 3 runs (spin-polarised, light settings): from 11 s (20 atoms, 18 k-points) to 63 s (10 atoms, 3×3×3 k-mesh) on 4 vCPUs, summing to 97 s.", "r²SCAN+U relaxation (10 atoms, 432 k-points, spin-polarised, 5 steps): 16 s on 4 vCPUs (Intel Xeon 6975P-C).", "r²SCAN+U relaxation, 5 runs (spin-polarised): from 18 s (20 atoms, 90 k-points, 10 steps) to 7.0 min (60 atoms, 36 k-points, 6 steps) on 16 vCPUs (AMD EPYC), summing to 8.6 min.", "r²SCAN+U single point with band energies, 7 runs (spin-polarised): from 7 s (20 atoms, 200 k-points, bands at 8 k-points) to 10 min (60 atoms, 60 k-points, bands at 111 k-points) on 16 vCPUs (AMD EPYC), summing to 18 min.", "The learned potential PET-MAD, first guess at the structure, which DFT may not use (20 atoms): 13 s on 4 vCPUs (AMD EPYC).", "r²SCAN single point, 3 runs: from 12 s (10 atoms, 300 k-points) to 22 s (20 atoms, 60 k-points, spin-polarised) on 4 vCPUs (AMD EPYC), summing to 54 s.", "r²SCAN single point (20 atoms, 150 k-points): 9 s on 16 vCPUs (AMD EPYC).", "r²SCAN relaxation (20 atoms, 36 k-points, 4 steps): 8 s on 16 vCPUs (AMD EPYC).", "r²SCAN relaxation, 2 runs (20 atoms): 10 s (24 k-points, 2 steps) and 20 s (36 k-points, 7 steps) on 4 vCPUs (AMD EPYC).", "r²SCAN single point with band energies (10 atoms, 300 k-points, bands at 136 k-points): 9 s on 16 vCPUs (AMD EPYC).", "r²SCAN single point with band energies (10 atoms, 300 k-points, bands at 34 k-points): 15 s on 4 vCPUs (AMD EPYC).", "The learned potential PET-OMat, relaxations of the shaken end members, with the choice of their supercell (60 atoms): 27 s on 4 vCPUs (Intel Xeon).", "icet and the learned potential PET-OMat, search for a special quasirandom structure, and its relaxation to start DFT from (60 atoms): 41 s on 4 vCPUs (AMD EPYC).", "r²SCAN+U relaxation, unconverged (60 atoms, 36 k-points, spin-polarised, 6 steps): 12 min on 16 vCPUs (AMD EPYC).", "HSE06 single point with band energies (60 atoms, 8 k-points, bands at 1 k-point, spin-polarised): 4.0 min on 32 vCPUs (AMD EPYC).", "Together these used 15 vCPU-hours.", "Its runs, timed or not, include those on its pure end members."]}}